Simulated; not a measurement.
{"formula": "LiEuBS3", "space_group": "Pnma", "property": "refractive index and optical absorption", "method": {"name": "r²SCAN by independent particles, moved to HSE06's gap, without excitons, local fields, phonons or spin–orbit coupling", "program": "dft", "known_error": "We have no test on magnets, and in our tests on 54 other crystals with direct gaps over 1.2 eV, it missed the refractive index measured below the gap by 3% on average."}, "notes": ["The onsets share the error of HSE06's gap. In our tests on three rock-salt chalcogenides of divalent europium, HSE06's gap was 1 to 1.5 eV narrower than the measured one, and we have no test on its other compounds.", "The remaining notes are on the crystal's structure and ground state.", "r²SCAN can make the volume of a compound of divalent Eu 5% too small.", "r²SCAN puts europium's filled 4f states too high, so the real gap may be much wider than r²SCAN's.", "r²SCAN can choose the wrong magnetic order, or give one to a crystal that really has none."], "caution": "Some of these results are doubtful; see the notes after them.", "structure": {"cell": {"a": 7.407, "b": 9.043, "c": 6.922}, "sites": [["Li", "4a", 0, 0, 0], ["Eu", "4c", 0.1427, 0.25, 0.4685], ["B", "4c", 0.2168, 0.25, 0.0398], ["S", "4c", 0.0231, 0.25, 0.8745], ["S", "8d", 0.1912, 0.5778, 0.6364]], "relaxed_in": "r²SCAN", "starting_structure": "a guess, made by putting other elements into another crystal's structure, and relaxing or resizing it with learned potentials"}, "values": {"refractive_index_at_long_wavelengths": 2.29, "electronic_permittivity": 5.24, "refractive_index_at_589_nm": 2.76, "refractive_index_at_589_nm_by_polarisation": {"along a": 2.75, "along b": 2.64, "along c": 2.9}, "birefringence_at_long_wavelengths": 0.037, "birefringence_at_589_nm": 0.256, "abbe_number": null, "onset_of_direct_absorption_at_1_per_μm_eV": 2.02, "onset_above_band_gap_eV": 0.0, "onset_of_direct_absorption_at_10_per_μm_eV": 2.37, "direct_absorption_at_589_nm_per_μm": 5.1, "efficiency_of_an_ideal_solar_cell_0.5_μm_thick_by_direct_absorption_percent": 21.0}, "ground_state": {"method": "r²SCAN", "program": "dft", "energy_above_hull_meV_per_atom": 13, "magnetic_order": "ferromagnetic"}, "notes_on_the_results": {"notes": ["Every transition is moved up by 1.52 eV, which makes the least direct gap 2.01 eV, as in HSE06. That is also its band gap.", "The transition across r²SCAN's least direct gap, at Γ, is weak: its Kane energy 2|p|²/m is 0.11 eV, as a mean over polarisations (0.04 along a, 0.04 along b and 0.25 along c). That is summed over the 8 transitions within about 0.03 eV of the lowest. The first transition at that point whose mean Kane energy is 1 eV or more lies 2.45 eV higher.", "The polarisations' onsets lie close together: their spread, from where one reaches 1 per μm to where all do, is 0.04 eV.", "Up to 9 eV, the mean ε₂, smoothed by 0.1 eV, has peaks of 3.9 at 2.7 eV, 5.1 at 5.7 eV and 7.7 at 8.1 eV.", "Light of 589 nm lies above the direct gap, so the index there is the real part of a complex one, which we haven't tested and which can change fast with the wavelength. The mean index doesn't rise from 656 nm to 486, where it is 2.55 and 2.55, so it has no Abbe number.", "Sunlight (AM1.5G) offers 14.3 mA/cm² above the band gap of 2.01 eV, of which a film 500 nm thick on a mirror, with no reflection at its front, absorbs 13.4. With only the radiative loss of a perfect absorber with that gap, a film's efficiency would be 21.0%. That is as uncertain as the absorption near the edge.", "The shift exceeds the gap that it corrects, so the strength of the absorption near the edge is uncertain. Where that absorption is strong, the index is uncertain too, even at long wavelengths. In a magnet one shift for all transitions is crude, and those within an ion's own shell, which colour many such crystals, are missing. Local fields, which are strong in a molecule or a molecular ion, would lower the index most along its bonds, and can halve the birefringence. r²SCAN misplaces the f levels of Eu, so the transitions from or to them are unreliable.", "The remaining notes are on the crystal's structure and ground state.", "Learned potentials relaxed some other structures of this formula and put them higher, and DFT didn't calculate them, so one may still be lower."]}, "run_times": {"this_property": ["HSE06 single point with band energies (24 atoms, 3×3×3 k-mesh, bands at 7 k-points, spin-polarised): 37 s on 16 vCPUs (AMD EPYC).", "r²SCAN single point with independent-particle optics (24 atoms, 96 k-points, 48-point k-mesh for the optics, 234 bands, k·p interpolation between the k-points, spin-polarised): 42 s on 16 vCPUs (AMD EPYC).", "r²SCAN single point with independent-particle optics (24 atoms, 96 k-points, 1 k-point for the optics, 77 empty bands, spin-polarised): 90 s on 16 vCPUs (Intel Xeon).", "Together these used 45 vCPU-minutes."]}}